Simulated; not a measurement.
{"fragment": "Cu(cyclo[CCHCHCHCH])", "formula": "CuC5H4", "face": "θ-CuAl₂(001)", "about": "Part of a network of reactions for the thermal atomic layer deposition of CuAl2 on itself. The slab was cut from the crystal at rev-vdW-DF2's lattice (a = 6.044, c = 4.870 Å), and is 7.1 Å thick, with its lowest 55% of atoms held and Al outermost. In rev-vdW-DF2 it had the lowest surface energy of 29 endings of 9 low-index faces that aren't polar, each in its smallest cell, at chemical potentials midway between those of the film's equilibria with its two neighbouring solids. In rev-vdW-DF2's tests of this slab with Cl, CO and an adatom, a finer k-mesh than the energies' moved an energy of adsorption by up to 0.07 eV (5.8%), a wider cell (where the site was the same) by 0.02 eV (1.8%), and more held layers by 0.10 eV (8.0%), where the percentages are of those energies' mean size. The film is taken to be this form of the crystal, though it may grow in another, or be amorphous.", "method": "Plane-wave PAW DFT. rev-vdW-DF2 made the structures and vibrations, from starts that learned potentials proposed, and r²SCAN+rVV10, optB88-vdW and RPBE are single points on those structures. optB88-vdW is close kin to rev-vdW-DF2, so their agreement shows little, and RPBE has no dispersion, so it binds large fragments too weakly. A star marks what is adsorbed. Each fragment is alone in its cell on a clean face, where a film that grows is crowded and rough. Energies are electronic, with no zero-point energy unless they say so. The slab is Al64Cu24, with its lowest 48 atoms held, in a cell of 1.46 nm² by 25 Å, with a dipole correction. Its k-mesh is 3×3 for structures and 3×3 for energies, which are extrapolated from a Gaussian smearing of 0.2 eV. Each energy had a search for lower electronic states. rev-vdW-DF2's also tested for a magnet, and the other methods have spin only where it found one. Free molecules and solids were relaxed in rev-vdW-DF2 too, in cells and meshes of their own, and each method has one cutoff for them and the slab. Atoms count as bonded within 1.22 times the sum of their covalent radii plus 0.1 Å, and hollows of different stacking aren't told apart. Wavenumbers are with the slab held still, so by the reduced mass the stretch of a bond to one of its atoms is too low, by up to about half where that atom is much the lighter.", "search": "The learned potential PET-MAD relaxed 112 starts, which were made by docking it at random sites. It then tried 96 changes to the lowest. Another learned potential relaxed 144 more starts. DFT relaxed 5 of the proposed structures.", "known_errors": ["Against 9 binding energies of H, O and small molecules on Ru, Rh and Ir, derived from measurements, the mean absolute error was 0.33 eV (29% of the mean size) in rev-vdW-DF2, 0.49 (43%) in r²SCAN+rVV10, 0.33 (29%) in optB88-vdW and 0.29 (25%) in RPBE. In rev-vdW-DF2, all of them were too strong. RPBE's error is mostly that of NH₃ and two alkanes, which it binds too weakly or not at all. In rev-vdW-DF2, 7 differences between them of over 0.2 eV (0.61 on average) were 25% off, and 100% had the right sign. So rev-vdW-DF2 missed our pass mark (0.2 eV and 25%, with differences under 50% off and 85% right in sign). Trends between faces are barely tested. No measured case had a halogen, a precursor or a large ligand, or was on Mo or a compound.", "In all 26 whole reactions that were checked against tabulated enthalpies (of metal halides, carbonyls and RuO₄), all four methods put the way from the gaseous precursor to the film too far uphill, by a mean 1.6 to 1.9 eV a molecule (47% to 57% of the mean size). Their spread doesn't show this error, and how it's shared among the steps is unknown.", "A random 75 early fragments were searched again, about three times as hard and from another seed. In rev-vdW-DF2 that found a state over 0.1 eV lower (3% of a mean formation energy) in 6 of them, by at most 0.8 eV. The larger ones among them had had about 50 to 65 starts on PET-MAD, where later ones have 112."], "first_starts_that_became_something_else_on_PET-MAD": {"Cu* + cyclo[CCHCHCHCH]*": 8}, "formation_energy_eV": {"reaction": "Cu(solid) + 5 CH4(g) → Cu(cyclo[CCHCHCHCH])* + 8 H2(g)", "rev-vdW-DF2": 5.51, "r²SCAN+rVV10": 6.18, "optB88-vdW": 5.47, "RPBE": 6.76, "range": "1.29 eV, 22% of their mean size (0.71 eV without RPBE)", "signs": "agree"}, "in_rev-vdW-DF2": {"bonded": "Cu to 4 Al and 1 Cu; C to 1 Al (×3)", "bonds_to_the_slab_Å": {"Cu1–Cu(s)": [2.39], "Cu1–Al(s)": [2.49, 2.49, 2.72, 2.75], "C2–Al(s)": [2.0], "C3–Al(s)": [2.2], "C9–Al(s)": [2.35]}, "own_bonds_Å": {"C2–C3": 1.45, "Cu1–C5": 2.29, "C3–C5": 1.45, "Cu1–C7": 2.21, "C5–C7": 1.41, "C2–C9": 1.43, "C7–C9": 1.45}, "bader_charge_e": -1.98, "bader_charges_e": {"Cu1": -0.5, "C2": -0.71, "C3": -0.42, "C5": -0.11, "C7": -0.12, "C9": -0.33}, "work_function_eV": {"clean": 4.06, "with_it": 3.82}, "d_band_centre_of_the_bonded_atoms_when_clean_eV": -3.8, "largest_move_of_a_slab_atom_Å": 0.57, "poses_and_their_eV_above_it_on_the_structures_mesh": [["Cu to 4 Al and 1 Cu; C to 1 Al (×3)", 0.0], ["Cu to 3 Al and 2 Cu; C to 2 Al; C to 1 Al (×2)", 0.18], ["Cu to 4 Al and 1 Cu; C to 2 Al; C to 1 Al (×2)", 0.25]], "structure_Å": "Cu1 0.00 0.00 1.34; C2 0.77 3.26 1.69; C3 -0.57 2.87 2.06; H4 -1.43 3.54 2.07; C5 -0.51 1.65 2.84; H6 -1.35 1.20 3.37; C7 0.84 1.27 2.95; H8 1.24 0.49 3.60; C9 1.62 2.24 2.21; H10 2.71 2.33 2.30; Cu(s) 0.10 0.24 -1.03; Al(s) -2.01 -0.84 0.14; Al(s) -0.95 2.20 0.00; Al(s) 1.09 -1.90 0.16; Al(s) 2.13 1.22 0.15; Al(s) 1.36 4.51 0.25"}, "run_times": ["a search for a fragment's poses with the learned potential PET-MAD (98 atoms): 1,121 s on 16 vCPUs (AMD EPYC).", "relaxations with a learned potential, and not DFT (98 atoms): 26 s on one shared H100.", "rev-vdW-DF2 relaxation of a slab, 6 runs (88 to 98 atoms): 45 to 562 s each on 16 vCPUs (AMD EPYC, Intel Xeon).", "rev-vdW-DF2 single point on a slab, with a search for lower electronic states, 3 runs (88 to 98 atoms): 29 to 243 s each on 16 vCPUs (AMD EPYC).", "r²SCAN+rVV10 single point on a slab, with a search for lower electronic states, 2 runs (88 to 98 atoms): 112 to 158 s each on 16 vCPUs (AMD EPYC).", "optB88-vdW single point on a slab, with a search for lower electronic states, 2 runs (88 to 98 atoms): 32 to 47 s each on 16 vCPUs (AMD EPYC).", "RPBE single point on a slab, with a search for lower electronic states, 2 runs (88 to 98 atoms): 34 to 76 s each on 16 vCPUs (AMD EPYC, Intel Xeon).", "rev-vdW-DF2 force constants of an adsorbate by finite differences in the DFT code, 2 runs (98 atoms): 890 to 2,221 s each on 16 vCPUs (AMD EPYC, Intel Xeon)."]}